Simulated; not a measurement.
{"formula": "Fe", "space_group": "P6/mmm", "property": "electric field gradients and quadrupole couplings", "method": {"name": "r²SCAN", "program": "dft", "known_error": "In our tests on 74 crystals, none a known magnet or with a U, 83 quadrupole couplings lay typically 10% from the measured ones, but small ones can be far off, and in four salts with nearly degenerate d orbitals Fe's Mössbauer splittings were mostly 1.6 to 3 times too large."}, "notes": ["The gradients are for atoms at rest. Vzz is the tensor's principal value of largest size. A site's number counts its element's sites in the structure's order.", "The gradients are those of the magnetic state, whose order, uneven filling of the orbitals or slight distortion can give a site a gradient or an asymmetry that the structure's symmetry forbids. Where it makes a site's atoms differ, the largest is given.", "The remaining notes are on the crystal's structure and ground state.", "r²SCAN can give a metal moments that are too large, or that the real one lacks, and can choose the wrong order."], "caution": "Some of these results are doubtful; see the notes after them.", "values": {"sites": {"Fe1": {"Vzz_1e21_V_per_m2": -3.65, "asymmetry": 0.0, "Vzz_axis": "along c (towards a neighbouring Fe)"}, "Fe2": {"Vzz_1e21_V_per_m2": -0.49, "asymmetry": 0.0, "Vzz_axis": "along c (towards a neighbouring Fe)"}}}, "structure": {"cell": {"a": 4.209, "c": 2.4}, "sites": [["Fe", "1a", 0, 0, 0], ["Fe", "2d", "1/3", "2/3", 0.5]], "relaxed_in": "r²SCAN", "starting_structure": "a calculated one from the Alexandria database"}, "ground_state": {"method": "r²SCAN", "program": "dft", "energy_above_hull_meV_per_atom": 144, "magnetic_order": "ferromagnetic"}, "notes_on_the_results": {"notes": ["At Fe2, a coarser mesh of k-points changes the gradient by 9%.", "By Löwdin's projections, Fe1's d orbitals hold 6.70 electrons, and dxy + dx²−y² − (dxz + dyz)/2 − dz² is −0.16, with z along the axis of Vzz; Fe2's d orbitals hold 6.76 electrons, and dxy + dx²−y² − (dxz + dyz)/2 − dz² is −0.08, with z along the axis of Vzz. These counts move charge from anions to cations, so they compare only between sites with like neighbours, and to about 0.03 electron. A positive imbalance makes Vzz more positive, but uneven p orbitals, which aren't counted, often outweigh it.", "The remaining notes are on the crystal's structure and ground state.", "Another structure of this formula, a measured one (COD 9006587) in space group Im-3m, lies 144 meV per atom below the crystal."]}, "run_times": {"this_property": ["r²SCAN single point with electric field gradients (3 atoms, 33,534 k-points, spin-polarised): 74 s on 16 vCPUs (Intel Xeon).", "r²SCAN single point with electric field gradients (3 atoms, 12,342 k-points, spin-polarised): 64 s on 4 vCPUs (Intel Xeon).", "r²SCAN single point (3 atoms, 6,912 k-points, spin-polarised): 68 s on 4 vCPUs (Intel Xeon).", "Together these used 29 vCPU-minutes."]}}